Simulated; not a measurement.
{"formula": "TiTaO4", "space_group": "I4_1md", "property": "Raman spectrum", "method": {"name": "harmonic modes at Γ, from force constants by displacements in r²SCAN+U", "program": "The DFT code, with our own scripts for the modes and their symmetries", "known_error": "In our tests on 11 magnets with a gap, ten of them with a U, half of 62 measured Raman lines were met within 1.2%, and nine in ten within 3.8%."}, "notes": ["Only a few kinds of bond are examined in naming a mode's motion, so it may also stretch others.", "The magnetic order has less symmetry than the atoms, and the modes are averaged over its domains, so any splitting that it causes is left out.", "Scattering by magnons is left out.", "The values leave out spin–orbit coupling.", "The remaining notes are on the crystal's structure and ground state.", "r²SCAN+U can choose the wrong magnetic order, or give one to a crystal that really has none.", "A U can give moments to a compound with one d electron that really has none, as it does the metal SrVO₃, and VO₂, whose ions really pair."], "values": {"lines_allowed_by_symmetry": 22, "strongest_line_cm-1": null, "strongest_line_percent_of_area": null, "strongest_line_efficiency_1e-9_per_cm_per_sr": null, "total_efficiency_1e-9_per_cm_per_sr": null, "lines": [{"frequency_cm-1": 111, "symmetry": "E", "kinetic_energy_and_motion": "Ta 44%, Ti 29%, O 27%"}, {"frequency_cm-1": 126, "symmetry": "B1", "kinetic_energy_and_motion": "Ta 76%, Ti 18%"}, {"frequency_cm-1": 139, "symmetry": "B2", "kinetic_energy_and_motion": "O 100%"}, {"frequency_cm-1": 174, "symmetry": "E", "kinetic_energy_and_motion": "O 52%, Ta 47%"}, {"frequency_cm-1": 211, "symmetry": "E", "kinetic_energy_and_motion": "O 52%, Ti 24%, Ta 23%"}, {"frequency_cm-1": 260, "symmetry": "E", "kinetic_energy_and_motion": "O 54%, Ti 45%"}, {"frequency_cm-1": 273, "symmetry": "B2", "kinetic_energy_and_motion": "O 100%"}, {"frequency_cm-1": 302, "symmetry": "A1", "kinetic_energy_and_motion": "O 75%, Ta 25%"}, {"frequency_cm-1": 311, "symmetry": "B1", "kinetic_energy_and_motion": "Ti 73%, Ta 20%"}, {"frequency_cm-1": 325, "symmetry": "E", "kinetic_energy_and_motion": "Ti 66%, Ta 19%"}, {"frequency_cm-1": 326, "symmetry": "A1", "kinetic_energy_and_motion": "Ti 83%; stretches Ti–O"}, {"frequency_cm-1": 435, "symmetry": "B1", "kinetic_energy_and_motion": "O 92%; stretches Ti–O"}, {"frequency_cm-1": 436, "symmetry": "E", "kinetic_energy_and_motion": "O 90%; stretches Ti–O"}, {"frequency_cm-1": 436, "symmetry": "A1", "kinetic_energy_and_motion": "O 100%; stretches Ti–O"}, {"frequency_cm-1": 474, "symmetry": "E", "kinetic_energy_and_motion": "O 99%"}, {"frequency_cm-1": 495, "symmetry": "E", "kinetic_energy_and_motion": "O 93%; stretches Ta–O"}, {"frequency_cm-1": 499, "symmetry": "B1", "kinetic_energy_and_motion": "O 98%; stretches Ta–O and Ti–O"}, {"frequency_cm-1": 588, "symmetry": "E", "kinetic_energy_and_motion": "O 96%; stretches Ta–O"}, {"frequency_cm-1": 608, "symmetry": "A1", "kinetic_energy_and_motion": "O 100%; stretches Ta–O"}, {"frequency_cm-1": 663, "symmetry": "B1", "kinetic_energy_and_motion": "O 99%; stretches Ti–O and Ta–O"}, {"frequency_cm-1": 742, "symmetry": "A1", "kinetic_energy_and_motion": "O 98%; stretches Ta–O and Ti–O"}, {"frequency_cm-1": 848, "symmetry": "B1", "kinetic_energy_and_motion": "O 100%; stretches Ta–O"}], "optical_modes_by_where_symmetry_allows_them": {"Raman": "6B1 + 2B2", "Raman and infrared": "5A1 + 9E", "neither Raman nor infrared": "2A2"}}, "structure": {"cell": {"a": 6.654, "c": 6.193}, "sites": [["Ti", "4a", 0, 0, 0], ["Ta", "4a", 0, 0, 0.4888], ["O", "8b", 0, 0.198, 0.7374], ["O", "8b", 0, 0.2017, 0.2633]], "relaxed_in": "r²SCAN+U (U = 1.4 eV on Ti)", "starting_structure": "a calculated one from the Materials Project"}, "ground_state": {"method": "r²SCAN+U", "program": "dft", "energy_above_hull_meV_per_atom": 0, "magnetic_order": "antiferromagnetic"}, "notes_on_the_results": {"notes": ["The lines' areas aren't calculated. The DFT code gives a magnet's only in a GGA, and in PBEsol without a U this one has no gap, or almost none.", "A separate calculation of its harmonic spectrum, by frozen waves, found no imaginary mode at its own wavevectors."]}, "run_times": {"this_property": ["r²SCAN+U finite-difference Γ-point phonons with their ground state (24 atoms, 96 k-points, spin-polarised): 20 min on 16 vCPUs (AMD EPYC).", "PBEsol single point (24 atoms, 32 k-points, spin-polarised): 13 s on 4 vCPUs (AMD EPYC).", "Together these used 5.2 vCPU-hours."]}}